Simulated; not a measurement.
{"formula": "CaRh5P2", "space_group": "Immm", "property": "orbital make-up of the electronic states", "method": {"name": "r²SCAN, with Löwdin's projections of the states", "program": "our DFT code", "known_error": "In our tests on 61 crystals, our DFT code and VASP agreed within 0.05 eV on a centre and 1 point on a share nine times in ten, but another choice of orbitals often changes a share by 10 to 60% of itself, and typically moves a centre by 0.1 eV, or by 0.3 for an early metal's d and 0.7 for a metal's p."}, "notes": ["Our DFT code projects the states on free atoms' orbitals, made orthogonal by Löwdin's method, and our own script averages over energy, so counts and shares are approximate.", "A shell's centre is the mean energy of the middle 80% of its filled states, over all its element's atoms, and its marks are the means around their 10% and 90% points. Its count includes its share of the bonds, so a formally empty shell has one too.", "Energies are from the Fermi level, and states are counted down to −12 eV, or −17 for P 3p. A shell may have gaps between its marks, so its centre is a mean and needn't be a level. Weight in a distant band can pull a mark far out, and the centre too.", "Densities of states are of both spins, and are converged to about 5%, except beside narrow peaks and in dips. Those at the Fermi level are averaged over about 0.1 eV, so beside a steep edge they take in its tail.", "The rest of the states lies in shells that aren't named, such as most elements' outer s, or in no orbital, as between the atoms. Most metals' empty p shells aren't projected on, so their neighbours' counts and shares take in part of that weight.", "The empty d shell of Ca is projected on for the shares, and not for the counts.", "The d shell of Ca is wide enough to take in part of the neighbours' states, so its weight at the Fermi level can be too high."], "structure": {"cell": {"a": 3.868, "b": 6.691, "c": 9.463}, "sites": [["Ca", "2a", 0, 0, 0], ["Rh", "2d", 0.5, 0, 0.5], ["Rh", "8l", 0, 0.2008, 0.3481], ["P", "4j", 0.5, 0, 0.2611]], "relaxed_in": "r²SCAN", "starting_structure": "a calculated one from the Alexandria database"}, "values": {"filled_shells": {"Rh 4d": {"electrons_per_atom": 8.3, "centre_eV": -2.66, "lower_mark_eV": -5.4, "upper_mark_eV": -0.7}, "P 3p": {"electrons_per_atom": 3.4, "centre_eV": -5.33, "lower_mark_eV": -6.7, "upper_mark_eV": -1.9}}, "states_at_the_fermi_level_per_eV_per_atom": 0.46, "mean_states_per_eV_per_atom_in_ranges_from_the_fermi_level": {"−1.5 to 0 eV": 1.05, "−0.3 to 0 eV": 0.58, "0 to 0.3 eV": 0.44, "0 to 1.5 eV": 0.43}, "shares_at_the_fermi_level_percent": {"Rh 4d": 74, "P 3p": 10, "Ca 3d": 3, "the rest": 12}, "states_at_the_fermi_level_per_eV_per_atom_of_its_element": {"Ca 3d": 0.13, "Rh 4d": 0.55, "P 3p": 0.19}}, "ground_state": {"method": "r²SCAN", "program": "our DFT code", "energy_above_hull_meV_per_atom": 7, "magnetic_order": "none"}, "notes_on_the_results": {"notes": ["Within 1.5 eV of the Fermi level the density of states, per eV and atom and averaged over about 0.1 eV, is highest (1.35) at −1.25 eV. Within 1.5 eV of the Fermi level it is lowest (0.38) at +1.00 eV."]}, "run_times": {"this_property": ["Our DFT code, r²SCAN single point with density of states, 2 runs (8 atoms, 11×11×11 k-mesh, 20×20×20 k-mesh for the density of states): 40 to 52 s each on 16 vCPUs (AMD EPYC).", "Of these, the runs added for the analysis of the shells (methods run: r²SCAN) used 11 vCPU-minutes.", "Of these, the runs added for the analysis of the Fermi level (methods run: r²SCAN) used 14 vCPU-minutes.", "A calculation may also rest on runs that weren't added for it."]}}